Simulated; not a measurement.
{"formula": "Pd12Sn3Bi", "space_group": "P4/mmm", "property": "optical response and colour of a metal", "method": {"name": "r²SCAN", "program": "dft", "known_error": "In our tests on 21 metals, its reflectance near 633 nm missed the measured one by 4 percentage points in the median, but by 19 to 28 in copper, TiN and AuAl₂, and in an earlier test by 38 in VN."}, "notes": ["The spectrum is that of independent particles, without local fields or spin–orbit coupling. The free electrons' damping isn't calculated, but taken as 0.1 eV. The transitions between bands are smeared by 0.1 eV, and their lifetimes, which would smooth peaks and dips, are left out.", "A reflectance is a flat surface's at normal incidence, and the colour is that of its mirror reflection in daylight. They and ε are means over polarisations. The film is free-standing and has that mean ε, and the sunlight is AM1.5G. The sphere is far smaller than the wavelength, and a value for a range is a mean over photon energy.", "The lowest plasmon is taken as the first energy at which ε₁ rises through zero with an ε₂ under 2, or under 5 if that zero is sharp."], "values": {"unscreened_plasma_energy_of_free_electrons_eV": 2.59, "least_unscreened_plasma_energy_over_polarisations_eV": 2.25, "polarisation_of_plasmon_and_onset": "across c", "lowest_plasmon_eV": null, "interband_onset_eV": null, "reflectance_percent": {"450 nm": 65, "550 nm": 66, "633 nm": 67, "650 nm": 67}, "permittivity_at_633_nm": {"ε1": -9.5, "ε2": 34}, "interband_ε2": {"0.5 eV": 29, "0.75 eV": 34, "1 eV": 46, "1.25 eV": 57, "1.5 eV": 50, "2 eV": 32, "3 eV": 12, "5 eV": 6.3}, "plasmonic_quality_−ε1/ε2_at_633_nm": 0.28, "colour_CIELAB": {"L*": 85, "a*": 0, "b*": 2, "C*": 2}, "sunlight_absorbed_by_an_opaque_piece_percent": 35, "daylight_through_a_10_nm_film_percent": 15, "width_of_hyperbolic_range_eV": 0.0, "absorption_of_a_small_sphere_in_water_um2_per_um3": {"400 to 700 nm": 13, "700 to 1350 nm": 2.6}, "mean_interband_ε2_from_800_to_2500_nm": 45}, "structure": {"cell": {"a": 4.03, "c": 16.074}, "sites": [["Pd", "1a", 0, 0, 0], ["Pd", "1b", 0, 0, 0.5], ["Pd", "2g", 0, 0, 0.2476], ["Pd", "4i", 0, 0.5, 0.1236], ["Pd", "4i", 0, 0.5, 0.3693], ["Sn", "1c", 0.5, 0.5, 0], ["Sn", "2h", 0.5, 0.5, 0.2453], ["Bi", "1d", 0.5, 0.5, 0.5]], "relaxed_in": "r²SCAN", "starting_structure": "a calculated one from the Alexandria database"}, "ground_state": {"method": "r²SCAN", "program": "dft", "energy_above_hull_meV_per_atom": 1, "magnetic_order": "none"}, "notes_on_the_results": {"notes": ["The free electrons' plasma energy is 2.59 eV (2.7 across c and 2.2 along c). The plasmon is given for light polarised across c, where the crystal conducts best. That polarisation's ε₁ first rises through zero at 0.44 eV, but with an ε₂ of 40 that is too damped to count as a plasmon. That polarisation has no plasmon up to 24 eV.", "Up to 8 eV, the mean ε₂ of the transitions between bands has a local peak of 58 at 1.3 eV. For light polarised across c, the ε₂ of the transitions between bands is already over 1 at 0.3 eV, the lowest energy that is looked at, so no onset is given.", "The absorption of a small sphere of it in water has no strong, clear peak between 0.5 and 5 eV, but rises to 69 μm² per μm³ by 5 eV. The sphere's plasmon needs ε₁ near −3.5 and a small ε₂.", "From 7.51 eV to 7.58 eV, ε₁ is negative for one polarisation and positive for another. But to count as hyperbolic it has to be larger in size than ε₂ in both, and no such range is 0.05 eV wide. Within that stretch it comes nearest at 7.54 eV, where ε is −0.05 + 3.2i across c and 0.05 + 3.2i along c."]}, "run_times": {"this_property": ["r²SCAN single point with independent-particle optics (16 atoms, 256 k-points, 128-point k-mesh for the optics, 280 bands, k·p interpolation between the k-points): 4.1 min on 4 vCPUs (AMD EPYC)."]}}